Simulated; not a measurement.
{"formula": "K3LaY2Se6", "space_group": "C2/m", "property": "refractive index and optical absorption", "method": {"name": "r²SCAN+rVV10 by independent particles, moved to HSE06's gap, without excitons, local fields, phonons or spin–orbit coupling", "program": "dft", "known_error": "In our tests on 54 crystals with direct gaps over 1.2 eV, it missed the refractive index measured below the gap by 3% on average, while Abbe numbers were about a quarter too high, and absorption near the edge was often only half the measured."}, "notes": ["r²SCAN+rVV10 misplaces the f levels of La, so the transitions from or to them are unreliable.", "The onsets share the error of HSE06's gap. In our tests on 150 semiconductors to which it gave 1 to 4 eV, HSE06 missed the measured gap by 0.3 eV on average, and was up to about 1 eV too narrow in ionic ones.", "Coordinates of k are in the reciprocal axes of the conventional cell.", "The remaining notes are on the crystal's structure and ground state.", "The gap in r²SCAN+rVV10 is typically 20 to 30% too narrow, by our tests."], "structure": {"cell": {"a": 7.375, "b": 12.773, "c": 7.945, "beta": 108.06}, "sites": [["K", "2a", 0, 0, 0], ["K", "4g", 0, 0.3356, 0], ["La", "2d", 0, 0.5, 0.5], ["Y", "4h", 0, 0.167, 0.5], ["Se", "4i", 0.225, 0, 0.7101], ["Se", "8j", 0.2429, 0.3275, 0.7106]], "relaxed_in": "r²SCAN+rVV10", "starting_structure": "a calculated one from the Alexandria database"}, "values": {"refractive_index_at_long_wavelengths": 2.25, "electronic_permittivity": 5.08, "refractive_index_at_589_nm": 2.39, "refractive_index_at_589_nm_by_polarisation": {"perpendicular to the ab plane": 2.29, "along b": 2.45, "along a": 2.45}, "birefringence_at_long_wavelengths": 0.119, "birefringence_at_589_nm": 0.161, "abbe_number": 11, "onset_of_direct_absorption_at_1_per_μm_eV": 3.44, "onset_above_band_gap_eV": 0.59, "onset_of_direct_absorption_at_10_per_μm_eV": 3.6, "direct_absorption_at_589_nm_per_μm": 0, "efficiency_of_an_ideal_solar_cell_0.5_μm_thick_by_direct_absorption_percent": 1.4}, "ground_state": {"method": "r²SCAN+rVV10", "program": "dft", "energy_above_hull_meV_per_atom": 6, "magnetic_order": "none"}, "notes_on_the_results": {"notes": ["Every transition is moved up by 0.50 eV, which makes the least direct gap 3.26 eV, as in HSE06. The band gap in HSE06 is 2.85 eV, and without phonons nothing is absorbed between the two.", "The transition across r²SCAN+rVV10's least direct gap, at a point near k = (0, 0.85, 0), is forbidden or nearly so: its Kane energy 2|p|²/m is under 0.01 eV. The first transition at that point whose mean Kane energy is 1 eV or more lies 0.33 eV higher.", "Some polarisation reaches 1 per μm at 3.43 eV, and at 3.53 eV all of them do, a spread of 0.11 eV. The first polarisation lies at 4° from a and the last nearly perpendicular to the ab plane, 82° apart.", "Up to 10 eV, the mean ε₂, smoothed by 0.1 eV, has peaks of 7.8 at 4.1 eV, 5.2 at 5.6 eV, 7.6 at 6.4 eV and 8.0 at 7.5 eV.", "Sunlight (AM1.5G) offers 2.7 mA/cm² above the band gap of 2.85 eV, of which a film 500 nm thick on a mirror, with no reflection at its front, absorbs 0.6 by direct transitions. With only the radiative loss of a perfect absorber with that gap, a film's efficiency would be 1.4%. With so indirect a gap a real film also absorbs with a phonon's help, as silicon does, and could be far more efficient.", "Spin–orbit coupling, which is left out, narrows the band gap by 0.15 eV, but hardly changes the least direct one."]}, "run_times": {"this_property": ["HSE06 single point with band energies (12 atoms, 3×3×3 k-mesh, bands at 7 k-points): 46 s on 16 vCPUs (Intel Xeon).", "r²SCAN+rVV10 single point with independent-particle optics (12 atoms, 48 k-points, 163 bands, k·p interpolation between the k-points): 3.3 min on 4 vCPUs (Intel Xeon).", "r²SCAN+rVV10 single point with independent-particle optics (12 atoms, 48 k-points, 1 k-point for the optics, 49 empty bands): 54 s on 4 vCPUs (Intel Xeon).", "Together these used 29 vCPU-minutes."]}}